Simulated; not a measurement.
{"formula": "Zr3NiRhAuZn3", "space_group": "P-6", "property": "optical response and colour of a metal", "method": {"name": "r²SCAN", "program": "dft", "known_error": "In our tests on 21 metals, its reflectance near 633 nm missed the measured one by 4 percentage points in the median, but by 19 to 28 in copper, TiN and AuAl₂, and in an earlier test by 38 in VN."}, "notes": ["The spectrum is that of independent particles, without local fields or spin–orbit coupling. The free electrons' damping isn't calculated, but taken as 0.1 eV. The transitions between bands are smeared by 0.1 eV, and their lifetimes, which would smooth peaks and dips, are left out.", "A reflectance is a flat surface's at normal incidence, and the colour is that of its mirror reflection in daylight. They and ε are means over polarisations. The film is free-standing and has that mean ε, and the sunlight is AM1.5G. The sphere is far smaller than the wavelength, and a value for a range is a mean over photon energy.", "The lowest plasmon is taken as the first energy at which ε₁ rises through zero with an ε₂ under 2, or under 5 if that zero is sharp. The strongest peak of energy loss can lie far higher. Over 8 eV ε₁ often grazes zero, so the plasmon can be many eV wide, and another zero could have counted. Its energy hasn't been tested against measurement."], "structure": {"cell": {"a": 7.142, "c": 3.42}, "sites": [["Zr", "3j", 0.0741, 0.3316, 0], ["Ni", "1b", 0, 0, 0.5], ["Rh", "1d", "1/3", "2/3", 0.5], ["Au", "1e", "2/3", "1/3", 0], ["Zn", "3k", 0.3865, 0.3243, 0.5]], "relaxed_in": "r²SCAN", "starting_structure": "a calculated one from the Open Quantum Materials Database"}, "values": {"unscreened_plasma_energy_of_free_electrons_eV": 3.2, "least_unscreened_plasma_energy_over_polarisations_eV": 2.55, "polarisation_of_plasmon_and_onset": "along c", "lowest_plasmon_eV": 13.89, "interband_onset_eV": null, "reflectance_percent": {"450 nm": 55, "550 nm": 60, "633 nm": 57, "650 nm": 57}, "permittivity_at_633_nm": {"ε1": 3.8, "ε2": 28}, "interband_ε2": {"0.5 eV": 103, "0.75 eV": 36, "1 eV": 26, "1.25 eV": 22, "1.5 eV": 21, "2 eV": 27, "3 eV": 15, "5 eV": 8.3}, "colour_CIELAB": {"L*": 81, "a*": -4, "b*": 4, "C*": 5}, "sunlight_absorbed_by_an_opaque_piece_percent": 42, "daylight_through_a_10_nm_film_percent": 16, "width_of_hyperbolic_range_eV": 0.0, "absorption_of_a_small_sphere_in_water_um2_per_um3": {"400 to 700 nm": 13, "700 to 1350 nm": 5.2}, "mean_interband_ε2_from_800_to_2500_nm": 35}, "ground_state": {"method": "r²SCAN", "program": "dft", "energy_above_hull_meV_per_atom": 8, "magnetic_order": "none"}, "notes_on_the_results": {"notes": ["The free electrons' plasma energy is 3.20 eV (2.6 across c and 4.2 along c). The plasmon is given for light polarised along c, where the crystal conducts best. That polarisation's ε₁ first rises through zero at 1.49 eV, but with an ε₂ of 18 that is too damped to count as a plasmon. The lowest zero that is sharp, or has little loss, is the plasmon at 13.89 eV.", "Up to 8 eV, the mean ε₂ of the transitions between bands has a local peak of 28 at 1.9 eV. For light polarised along c, the ε₂ of the transitions between bands is already over 1 at 0.3 eV, the lowest energy that is looked at, so no onset is given. A clear window, in which it stays under 1 just above the plasmon, is looked for only where the plasmon lies under 5 eV.", "The absorption of a small sphere of it in water has no strong, clear peak between 0.5 and 5 eV, but rises to 58 μm² per μm³ by 5 eV. The sphere's plasmon needs ε₁ near −3.5 and a small ε₂.", "From 1.01 eV to 1.48 eV, ε₁ is negative for one polarisation and positive for another, and that is the widest of several such stretches. But to count as hyperbolic it has to be larger in size than ε₂ in both, and no such range is 0.05 eV wide. Within that stretch it comes nearest at 1.26 eV, where ε is 7.0 + 23i across c and −6.3 + 21i along c."]}, "run_times": {"this_property": ["r²SCAN single point with independent-particle optics (9 atoms, 468 k-points, 136 bands, k·p interpolation between the k-points): 1.9 min on 4 vCPUs (AMD EPYC)."]}}